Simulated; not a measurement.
{"formula": "ZnSiN2", "space_group": "Pna2_1", "property": "relaxed structure and ground state", "method": {"name": "vdW-DF-cx", "program": "VASP 6.6.1", "in_general": "The crystal is relaxed with density functional theory in VASP, a plane-wave PAW code, using vdW-DF-cx, a nonlocal van der Waals functional, with spin. DFT starts from a learned potential's guess (PET-MAD or PET-OMat) where that lies near the starting structure, and from the starting structure too where the guess goes far. A few collinear magnetic orders are tried wherever a moment survives, and the relaxation keeps the starting symmetry unless such an order lowers it. All this is at 0 K, for perfectly ordered crystals, without zero-point energy, spin–orbit coupling or a Hubbard U. VASP gives the energies, forces and stresses, and our own optimiser moves the atoms and the cell, with the stress corrected for the finite cutoff."}, "structure": {"cell": {"a": 5.246, "b": 6.254, "c": 5.038}, "sites": [["Zn", "4a", 0.0837, 0.1246, 0], ["Si", "4a", 0.0733, 0.6251, 0], ["N", "4a", 0.0566, 0.6, 0.3467], ["N", "4a", 0.1064, 0.1506, 0.4032]], "relaxed_in": "vdW-DF-cx", "starting_structure": "a calculated one from the Materials Project", "before_relaxation": {"space_group": "Pna2_1", "cell": {"a": 5.239, "b": 6.252, "c": 5.025}, "sites": [["Zn", "4a", 0.0835, 0.1244, 0], ["Si", "4a", 0.0727, 0.6251, 0.0006], ["N", "4a", 0.0557, 0.5985, 0.3462], ["N", "4a", 0.108, 0.1522, 0.4054]]}}, "values": {"volume_Å3_per_atom": 10.33, "density_g_per_cm3": 4.88, "formation_energy_eV_per_atom": -0.916, "band_gap_eV": 3.4, "least_direct_gap_eV": 3.62, "magnetic_order": "none"}, "notes_on_the_results": {"notes": ["Relaxed ZnSiN₂: space group Pna2_1, 16 atoms in the primitive cell, 10.33 Å³ per atom, 4.88 g/cm³", "Neighbours: Zn has 4 N (1 at 2.03, 2 at 2.04 and 1 at 2.05 Å) [ZnN₄ tetrahedron, angles 105 to 117°]. Si has 4 N (1 at 1.74 and 3 at 1.76 Å) [SiN₄ tetrahedron]. N1 has 2 Si at 1.74 and 1.76 Å (122° apart) and 2 Zn at 2.03 and 2.04 Å. N2 has 2 Si at 1.76 Å (121° apart) and 2 Zn at 2.04 and 2.05 Å. The shortest Zn–Si distance is 3.01 Å, Si–Si 3.05 Å and Zn–Zn 3.06 Å.", "Formation energy: −0.916 eV per atom, from hcp Zn (space group P6_3/mmc), Si (space group Fd-3m) and N₂ molecules.", "Magnetism: no moments survive from a start with parallel spins.", "Band gap (vdW-DF-cx): 3.40 eV, indirect, from the zone-boundary point k = (0, 0.5, 0.5) to Γ. The least direct gap is 3.62 eV, at Γ. Here k is in the reciprocal axes of the conventional cell."]}, "run_times": {"this_calculation": ["VASP, vdW-DF-cx single point, 2 runs (16 atoms): 31 s (36 k-points, spin-polarised, light settings) and 51 s (120 k-points) on 32 vCPUs (AMD EPYC).", "The learned potential PET-OMat, finite-difference Hessian to precondition DFT's relaxation (16 atoms): 10 s on 4 vCPUs (AMD EPYC).", "VASP, vdW-DF-cx relaxation (16 atoms, 36 k-points, 3 steps): 81 s on 32 vCPUs (AMD EPYC).", "VASP, vdW-DF-cx single point with band energies (16 atoms, 72 k-points, bands at 116 k-points): 88 s on 32 vCPUs (AMD EPYC).", "Together these used 2.2 vCPU-hours."]}}